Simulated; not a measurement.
{"formula": "YCo2Si", "space_group": "Cmcm", "property": "surface energy and work function", "of": {"face": "(1 0 0)", "termination": "YCo2Si, with YCo2Si at 1.95 Å beneath it as cut"}, "method": {"name": "r²SCAN on a slab", "program": "dft", "known_error": "In our r²SCAN tests on four faces of Fe and Ni, work functions were 0.25 to 1.0 eV too low, and Fe's mean surface energy matched measurement; other magnets' are untested."}, "notes": ["The slab was started in the crystal's magnetic order, and no other was tried at the face.", "The surface stress is rough: in our test on one face of a metal, it went from 0.8 to 1.9 N/m with the mesh and the thickness.", "The moments are sizes, for each element's outermost atoms, however deep those lie. Each is within a sphere whose radius is about 0.4 of its atom's shortest bond, so a change in that bond at the face changes the value by that alone.", "The cut breaks 25.3 Y–Co (2.95 to 3.14 Å), 12.6 Y–Si (3.00 to 3.01 Å), 6.3 Co–Co (2.73 Å) and 6.3 Co–Si (2.28 Å) bonds per nm², for the two new faces together.", "The slab is bare and stoichiometric. A learned potential (PET-OMat) chose its cut and starting positions, from which r²SCAN relaxed it. A reconstruction may have been missed, and no other thickness was tried.", "The remaining notes are on the crystal's structure and ground state.", "r²SCAN puts the magnetic metals Cr, Fe and Co too low in energy beside many of their compounds, so one that has been made can seem unstable, most of all where that element is among its competing phases.", "r²SCAN can give a metal moments that are too large, or that the real one lacks, and can choose the wrong order."], "caution": "The crystal's structure or ground state is in some doubt; see the notes after the results.", "values": {"surface_energy_J_per_m2": 1.9, "work_function_eV": 3.83, "tensile_surface_stress_averaged_over_directions_N_per_m": 0.7, "outer_atoms_move_out_from_slab_middle_A": {"Y": -0.07, "Co": {"least": -0.17, "greatest": 0.17}, "Si": 0.04}, "moment_within_spheres_of_topmost_atoms_μB": {"Co": {"least": 1.01, "greatest": 1.79}}, "their_moment_within_spheres_in_the_crystal_μB": {"Co": {"least": 0.13, "greatest": 1.39}}}, "structure": {"cell": {"a": 3.9, "b": 16.556, "c": 3.823}, "sites": [["Y", "4c", 0, 0.1019, 0.25], ["Co", "4c", 0, 0.4657, 0.25], ["Co", "4c", 0, 0.7505, 0.25], ["Si", "4c", 0, 0.3222, 0.25]], "relaxed_in": "r²SCAN", "starting_structure": "a calculated one from the Alexandria database", "slab": {"atoms": 96, "thickness_A": 11.7, "surface_cell": {"a": 3.82, "b": 33.11, "gamma": 90.0}}}, "ground_state": {"method": "r²SCAN", "program": "dft", "energy_above_hull_meV_per_atom": 21, "magnetic_order": "antiferromagnetic"}, "notes_on_the_results": {"notes": ["The remaining notes are on the crystal's structure and ground state.", "Learned potentials relaxed some other structures of this formula and put them higher, and DFT didn't calculate them, so one may still be lower."]}, "run_times": {"this_property": ["The learned potential PET-OMat, first guess at the structure, which DFT may not use (16 atoms): 10 s on 4 vCPUs (Intel Xeon).", "The learned potential PET-OMat, screening and relaxations of candidate slabs, 4 runs (at most 96 atoms): from 41 s (1 face) to 3.4 min (13 faces) on 16 vCPUs (AMD EPYC), summing to 5.8 min.", "r²SCAN relaxation in a fixed cell, 4 runs (spin-polarised, cell with vacuum): from 2.0 min (32 atoms, 50 k-points, 4 steps) to 36 min (64 atoms, 30 k-points, 7 steps) on 16 vCPUs (Intel Xeon), summing to 60 min.", "r²SCAN single point, 8 runs (spin-polarised): from 55 s (16 atoms, 840 k-points) to 17 min (96 atoms, 30 k-points, cell with vacuum) on 16 vCPUs, summing to 61 min.", "Together these used 34 vCPU-hours.", "These runs were for 4 cuts of its faces together."]}}